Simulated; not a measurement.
{"formula": "Zr3Au", "space_group": "Pm-3n", "property": "the formation energy and the cohesive energy", "method": {"name": "the RPA on formation and cohesion, starting from the crystal as relaxed in r²SCAN", "program": "VASP 6.6.1", "as_run": ["VASP calculated the energy by the RPA, with exact exchange, on r²SCAN's orbitals, for the structure that r²SCAN relaxed, and moved no atom."], "by_quantity": ["formation energy: RPA; from hcp Zr", "cohesive energy: RPA"], "in_general": "Exact exchange plus correlation in the random-phase approximation (RPA), on r²SCAN's orbitals, for the relaxed crystal, its elements and most free atoms, without vibrations. It takes metals and magnets. In our tests it missed 41 measured formation enthalpies by 0.05 eV per atom on average, and r²SCAN by 0.07. Twelve light insulators' cohesive energies were 0.1 to 0.4 eV per atom below the measurements in Goldzak et al. (2022). VASP gives the exchange and correlation energies. In a second check, our DFT code repeats them for the crystal and most elements, but no free atom. Our own scripts combine and extrapolate runs with several cutoffs, k-meshes, boxes and frozen cores.", "caveats": ["The error is judged from the changes with the k-mesh and from tests against a second program. The cohesive energy's error also has an allowance for the free atoms, which is largest, and partly a guess, for an open d shell. Both errors leave out the RPA's own error.", "The RPA's orbitals, r²SCAN's and not PBEsol's, were chosen here partly because they matched measured energies and volumes slightly better, in tests that may have included this crystal."]}, "notes": ["VASP calculated the energy by the RPA, with exact exchange, on r²SCAN's orbitals, for the structure that r²SCAN relaxed, and moved no atom.", "The error is judged from the changes with the k-mesh and from tests against a second program. The cohesive energy's error also has an allowance for the free atoms, which is largest, and partly a guess, for an open d shell. Both errors leave out the RPA's own error. Between two forms of one formula the elements cancel, which usually leaves an error of 0.01 to 0.025 eV per atom. The calculations went as far as 64 k-points for Zr₃Au, with reduced cutoffs on the finest mesh."], "structure": {"cell": {"a": 5.508}, "sites": [["Zr", "6c", 0.25, 0, 0.5], ["Au", "2a", 0, 0, 0]], "relaxed_in": "r²SCAN", "starting_structure": "a measured one from the Crystallography Open Database"}, "values": {"formation_energy_by_the_RPA_in_eV_per_atom": "-0.32 (from hcp Zr)", "cohesive_energy_by_the_RPA_in_eV_per_atom": 5.6}, "notes_on_the_results": {"notes": ["Formation energy by the RPA: −0.32 ± 0.03 eV per atom, from hcp Zr (space group P6_3/mmc) and fcc Au (space group Fm-3m), whose energies were found beforehand. Solid Zr and Au are as r²SCAN+rVV10 relaxed them.", "r²SCAN itself gives a formation energy of −0.375 eV per atom, from ω-Zr (space group P6/mmm, lower in r²SCAN than its usual form). From the RPA's forms of the elements it would give about −0.38.", "Cohesive energy by the RPA: 5.60 ± 0.20 eV per atom, from free atoms, without zero-point motion. For comparison, it gives 5.9 ± 0.3 for hcp Zr and 3.29 for fcc Au, in eV per atom.", "r²SCAN itself gives a cohesive energy of 5.50 eV per atom."], "on_the_method": {"uncertainty_of_the_calculation": {"formation energy": "0.03 eV per atom", "cohesive energy": "0.2 eV per atom"}}}, "run_times": {"this_calculation": ["Choice of k-meshes: 1 s on 4 vCPUs (AMD EPYC).", "VASP, r²SCAN ground state (8 atoms, 12×12×12 k-mesh): 5.8 min on 16 vCPUs (Intel Xeon).", "VASP, RPA@r²SCAN total energy with its ground state (8 atoms, 2×2×2 k-mesh, 460 eV cutoff, all bands, 307 eV response cutoff): 57 min on 32 vCPUs (AMD EPYC).", "VASP, RPA@r²SCAN total energy at reduced cutoffs with its ground state (8 atoms, 2×2×2 k-mesh, 380 eV cutoff, bands to 184 eV, 126 eV response cutoff): 6.0 min on 16 vCPUs (Intel Xeon).", "VASP, RPA@r²SCAN total energy at reduced cutoffs with its ground state, 2 runs (8 atoms, 380 eV cutoff, bands to 184 eV, 126 eV response cutoff): 6.3 min (3×3×3 k-mesh) and 33 min (4×4×4 k-mesh) on 32 vCPUs (AMD EPYC).", "Together these used 54 vCPU-hours."]}}